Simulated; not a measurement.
{"formula": "La3Mg2RuO9", "space_group": "P2_1/c", "property": "band gap", "method": {"name": "HSE06, without phonons or spin–orbit coupling", "program": "dft", "known_error": "In our one test on a magnet of a 4d or 5d metal HSE06's gap was about 2 eV wider than the measured one, and in 44 magnetic insulators of 3d metals it missed by 0.7 eV on average."}, "notes": ["Whether the gap is direct is judged in the zone of the magnetic cell, which is twice as large as the crystal's primitive cell and folds its bands.", "Excitations within a partly filled d shell can absorb light far below this gap.", "The remaining notes are on the crystal's structure and ground state.", "r²SCAN can choose the wrong magnetic order, or give one to a crystal that really has none."], "caution": "The crystal's structure or ground state is in some doubt; see the notes after the results.", "structure": {"cell": {"a": 7.903, "b": 5.634, "c": 18.471, "beta": 115.27}, "sites": [["La", "4e", 0.0805, 0.0409, 0.8427], ["La", "4e", 0.2304, 0.5446, 0.9962], ["La", "4e", 0.4044, 0.0333, 0.1609], ["Mg", "2a", 0, 0, 0], ["Mg", "2b", 0.5, 0, 0], ["Mg", "4e", 0.168, 0.0057, 0.6689], ["Ru", "4e", 0.3318, 0.4997, 0.8325], ["O", "4e", 0.0316, 0.7037, 0.0724], ["O", "4e", 0.0636, 0.0147, 0.3035], ["O", "4e", 0.0659, 0.2053, 0.1003], ["O", "4e", 0.2781, 0.5264, 0.5236], ["O", "4e", 0.282, 0.7061, 0.7401], ["O", "4e", 0.3127, 0.2194, 0.7675], ["O", "4e", 0.3585, 0.7211, 0.4], ["O", "4e", 0.3776, 0.2024, 0.4248], ["O", "4e", 0.4008, 0.0165, 0.6412]], "relaxed_in": "r²SCAN", "starting_structure": "a guess, made by putting other elements into another crystal's structure, and relaxing or resizing it with learned potentials"}, "values": {"band_gap_eV": 2.61, "gap_type": "direct", "least_direct_gap_eV": 2.61}, "ground_state": {"method": "r²SCAN", "program": "dft", "energy_above_hull_meV_per_atom": 0, "band_gap_eV": 1.48, "magnetic_order": "antiferromagnetic"}, "notes_on_the_results": {"notes": ["The remaining notes are on the crystal's structure and ground state.", "The ground state leaves out spin–orbit coupling, which is strong on Ru, and can change or remove the moments, and with them the order and any gap."]}, "run_times": {"this_property": ["HSE06 single point with band energies (120 atoms, 4 k-points, bands at 1 k-point, spin-polarised): 3.6 min on 32 vCPUs (AMD EPYC)."]}}